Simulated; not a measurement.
{"property": "adsorption energy", "adsorbate": "Hhfac", "adsorbate_name": "hexafluoroacetylacetone (enol)", "adsorbate_formula": "C5H2F6O2", "surface": "bare Cu(111)", "series": ["Adsorption of the β-diketones on bare Cu(111), changing the end groups", "Adsorption of Hhfac on the close-packed faces of bare metals, changing the metal", "Adsorption of Hhfac on the metals, nitrides and oxides that meet in selective deposition, changing the surface"], "definition": "The energy of the slab with one adsorbate, less those of the relaxed clean slab and the free adsorbate, so that a negative one means binding. It has no zero-point, thermal or spin–orbit term.", "method": "Plane-wave PAW DFT, with a dipole correction and Gaussian smearing of 0.2 eV, extrapolated to none. r²SCAN+rVV10 relaxed the slabs at a cutoff of 570 eV with a shifted 2×2 mesh, and their energies are single points with a shifted 4×4 mesh. rev-vdW-DF2 and vdW-DF2 each relaxed the lowest structure and its references again, with no search of its own (so a looser form may be lower in it) and with the slab scaled to its own lattice, at 510 eV (570 for vdW-DF2). The free adsorbate is in a box, at Γ with 0.01 eV of smearing, relaxed from a conformer that the learned potential OrbMol chose. The DFT code's cutoffs are the middle of a smooth edge, and its single points have its search for lower electronic states. The slab's runs have no spin.", "slab": "The slab was cut from the bulk crystal, with 4 atomic layers. The lowest 2 are held at the bulk's places. Its cell has 64 Cu, and one adsorbate on one side, which is 1.14 per nm².", "search": "The learned potential PET-MAD with D3 and another learned potential proposed poses from 240 starts and 48 further moves. DFT took a few steps in 10 trials, and went on to relax 4. The search was for the whole molecule, and didn't look for its reactions, whose products may lie much lower. Starts were put in contact, so a barrier may lie between the gas and a structure here.", "known_errors": "Against 16 measured energies of NH₃ and small organic molecules on Cu, Ag, Au and Pt, r²SCAN+rVV10 failed our check. It missed them by 0.22 eV on average (31% of their mean), always binding too strongly, and changes between like cases by 0.22 eV (42%). The other methods' errors in the energies were 11% in rev-vdW-DF2, 34% in vdW-DF2 and 55% in RPBE (4 cases). None of those adsorbates had F. Against the RPA on its own structures, on Cu, Ru, Mo and TiN, r²SCAN+rVV10 bound molecules more strongly by 0.42 eV on average (44%, in 38 cases), and atoms and radicals by 0.45 eV (12%, in 17). rev-vdW-DF2 did so by 21% and 13%. In 70 random cases, two searches that were at least as thorough as this one differed by over 0.05 eV in five (by up to 1.2 eV, or about 50%), and in a sixth only one of them found a minimum with the molecule whole. So a lower structure is missed in a few per cent or more. In 25 cases, 1.3 to 2 times the area moved the energy by 0.02 eV on average (1%), and 0.19 at most. On ten metallic faces two more held layers moved CO's and O's energies by 0.06 eV on average (2%), and by 0.13 at most.", "adsorption_energy_eV": {"r²SCAN+rVV10": -0.81, "rev-vdW-DF2": -0.28, "vdW-DF2": 0.28}, "agreement": "The functionals disagree on the sign, which is negative only in r²SCAN+rVV10 and rev-vdW-DF2. They span 1.09 eV, or 135% of r²SCAN+rVV10's value.", "in_r²SCAN+rVV10": {"geometry": {"about": "A bond here is a distance within 0.4 Å of the sum of two covalent radii, or 0.3 Å with H.", "binding": "3 of its C are each bonded to 1 Cu of the surface; 2 of its O are each bonded to 1 Cu of the surface.", "bonds_to_the_surface": {"adsorbate C (which had bonds to 2 C and 1 O) to surface Cu": {"ang": [2.05, 2.36], "bond_index_ICOBI": [0.35, 0.1]}, "adsorbate O (which had bonds to 1 C) to surface Cu": {"ang": [2.06], "bond_index_ICOBI": [0.16]}, "adsorbate O (which had bonds to 1 C and 1 H) to surface Cu": {"ang": [2.1], "bond_index_ICOBI": [0.13]}, "adsorbate C (which had bonds to 2 C and 1 H) to surface Cu": {"ang": [2.2], "bond_index_ICOBI": [0.15]}}, "height_of_its_lowest_C_over_the_outermost_Cu_ang": 1.97, "its_most_changed_bonds_free_and_adsorbed_ang": {"C–O": [[1.307, 1.439], [1.233, 1.307]], "C–C": [[1.363, 1.472], [1.428, 1.398], [1.541, 1.527], [1.518, 1.519]], "C–F": [[1.324, 1.35], [1.337, 1.347], [1.338, 1.348], [1.338, 1.345]]}, "largest_move_in_the_slab_but_for_H_ang": {"Cu": 0.15}, "shortest_distance_to_its_periodic_images_ang": 3.13}, "parts_of_the_energy_eV": {"straining_the_slab": 0.21, "straining_the_adsorbate": 2.15, "between_its_periodic_images_without_the_slab": -0.03, "joining_the_two_in_those_shapes": -3.14}, "rVV10's_term_within_the_whole_eV": -0.77, "bader_charges_e": {"net_on_the_adsorbate's_atoms": -1.01, "at_its_closest_bonds_before_and_after": {"adsorbate O (which had bonds to 1 C)": [-1.15, -1.19], "adsorbate O (which had bonds to 1 C and 1 H)": [-1.16, -1.14], "adsorbate C (which had bonds to 2 C and 1 H)": [0.01, -0.14], "adsorbate C (which had bonds to 2 C and 1 O)": [0.7, 0.34]}}, "dipole_of_the_free_adsorbate_debye": 0.79, "work_function_clean_and_covered_eV": [4.93, 5.19], "d_band_centre_of_the_clean_site_from_the_fermi_level_eV": {"Cu": -2.6}, "other_relaxed_structures": [{"binding": "2 of its C are each bonded to 1 Cu of the surface; 1 of its O is bonded to 2 Cu of the surface; 1 of its O is bonded to 1 Cu of the surface.", "closest_bonds": ["adsorbate C (which had bonds to 2 C and 1 O) to surface Cu, 2.02 Å", "adsorbate O (which had bonds to 1 C) to surface Cu, 2.10 Å"], "energy_from_the_same_zero_eV": -0.8}, {"binding": "No atom of it is within bonding distance of the surface, and it has no ordinary hydrogen bond.", "energy_from_the_same_zero_eV": -0.7}], "structure": {"about": "In Å, from the slab's nearest atom, with z along the outward normal.", "cell_ang": [[10.07, 0.0, 0.0], [-5.035, 8.721, 0.0], [0.0, 0.0, 27.0]], "adsorbate": ["O -0.20 3.80 2.02", "C -1.17 2.94 2.20", "C -1.08 1.55 2.09", "C 0.18 0.82 1.87", "O 1.33 1.69 1.93", "C 0.39 -0.27 2.90", "F -0.64 -1.14 2.90", "F 0.47 0.23 4.15", "F 1.52 -0.97 2.69", "C -2.40 3.51 2.91", "F -2.13 3.66 4.21", "F -2.74 4.73 2.44", "F -3.49 2.72 2.81", "H -1.93 0.97 2.43", "H 1.02 2.57 2.24"], "nearest_atoms_of_the_slab": ["Cu 0.00 0.00 0.00", "Cu 0.00 4.36 0.05", "Cu 1.36 2.16 -0.12", "Cu -1.40 2.16 0.00", "Cu -2.58 4.38 -0.15", "Cu -2.58 -0.04 -0.12", "Cu 2.55 -0.05 -0.14", "Cu -3.84 2.17 -0.12", "Cu 1.24 -2.17 -0.12", "Cu -1.28 -2.18 -0.11", "Cu 3.80 2.18 -0.13", "Cu 2.53 4.38 -0.12", "Cu -1.26 6.53 -0.11", "Cu -5.07 4.37 -0.12", "Cu 1.24 6.53 -0.10"]}}, "as_the_other_functionals_relaxed_it": {"rev-vdW-DF2": {"lattice_longer_by_percent": 1.3, "bond_from_its_C_to_Cu_ang": 2.09}, "vdW-DF2": {"lattice_longer_by_percent": 5.4, "binding": "1 of its C is bonded to 1 Cu of the surface; 2 of its O are each bonded to 1 Cu of the surface.", "bond_from_its_C_to_Cu_ang": 2.19}}, "orbital_levels_from_the_vacuum_eV": {"about": "An empty level within 1.2 eV of the vacuum is left out.", "r²SCAN+rVV10": {"free_adsorbate": {"highest_filled": -7.6, "lowest_empty": -3.84}}}, "runs_below": "They are those on the slab with its adsorbate, and any that ran out of memory. The references' had like inputs, and are left out with their warnings. The first steps were stopped after six on purpose, which the DFT code can call a failure.", "run_times": ["relaxations with a learned potential, and not DFT (79 atoms): 39 s on one shared H100.", "search for poses with the learned potential PET-MAD-S 1.6.0 and D3 (79 atoms): 1,740 s on 16 vCPUs (AMD EPYC).", "r²SCAN+rVV10 first steps from several poses in the DFT code, 3 runs (79 atoms): 368 to 633 s each on 8 vCPUs (AMD EPYC).", "r²SCAN+rVV10 relaxation, 4 runs (79 atoms): 130 to 404 s each on 8 vCPUs (AMD EPYC).", "r²SCAN+rVV10 single point, 3 runs (79 atoms): 187 to 443 s each on 16 vCPUs (AMD EPYC).", "rev-vdW-DF2 relaxation (79 atoms): 135 s on 8 vCPUs (AMD EPYC).", "rev-vdW-DF2 single point (79 atoms): 67 s on 16 vCPUs (AMD EPYC).", "vdW-DF2 relaxation (79 atoms): 335 s on 8 vCPUs (AMD EPYC).", "vdW-DF2 single point (79 atoms): 81 s on 16 vCPUs (AMD EPYC)."]}